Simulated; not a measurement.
{"formula": "HgBeTe2", "space_group": "I-42d", "property": "point defect", "of": {"defect": "interstitial Te"}, "method": {"name": "r²SCAN+rVV10 supercell at one k-point, searched from several starting structures in PBEsol, corrected for its size, and set against HSE06's band edges", "program": "VASP 6.6.1, with our DFT code for the band edges and the permittivity, and pydefect 0.10.1 for the correction", "known_error": "This sort of defect wasn't checked systematically, but donors' levels deeper than 0.1 eV were 0.4 eV from measured ones on average, and anion vacancies' 0.6 eV; formation energies were 0.5 eV off for Schottky and Frenkel pairs, nearly all in halides, and a like calculation of neutral oxygen vacancies was 0.8 eV off."}, "notes": ["Charges from +2 to −2 were calculated, in a supercell of 48 atoms whose images lie 11.3 Å apart. There, at one mean-value k-point, away from Γ, VASP relaxed 18 defect structures with PBEsol, and then, with r²SCAN+rVV10, the best at each charge that the defect held. A relaxation stops, often at its first step in the second functional, once it is predicted to gain under 4 meV more in the first or 8 meV in the second, and that gain is counted. One that runs out of steps may have up to 50 meV left. The size correction (after Kumagai and Oba) uses a static permittivity of 14.5 to 15.0 by axis.", "Each charge's spin was chosen at a k-point that splits degenerate levels, and in PBEsol unless another came close there, so a higher one may be the true one. Only its likeliest places were calculated, so a lower one may have been missed. Only the nearest neighbours are listed, so longer bonds may be left out.", "The remaining notes are on the crystal's structure and ground state.", "The gap in r²SCAN+rVV10 is typically 20 to 30% too narrow, by our tests.", "With spin–orbit coupling a gap in r²SCAN+rVV10 is usually too narrow, so it needn't be nearer the real one than the gap without."], "caution": "Some of these results are doubtful; see the notes after them.", "values": {"host_band_gap_eV": 1.91, "stable_charges": [2, 1, 0, -2], "transition_levels": [{"charges": "+2/+1", "above_valence_band_eV": 0.24, "below_conduction_band_eV": 1.66}, {"charges": "+1/0", "above_valence_band_eV": 0.53, "below_conduction_band_eV": 1.38}, {"charges": "0/-2", "above_valence_band_eV": 1.69, "below_conduction_band_eV": 0.22}], "formation_energy_with_fermi_level_at_valence_band_top_eV": {"+2": 1.82, "+1": 2.06, "0": 2.59, "-1": 4.45, "-2": 5.96}, "formation_energy_with_fermi_level_in_mid_gap_eV": 2.59, "growth_for_these_energies": {"favours_the_defect": "most", "chemical_potentials_from_elements_at_0_K_eV": {"Te": 0.0}, "in_equilibrium_with": ["the phases into which the crystal would decompose, in its place", "elemental Te"]}, "opposite_growth": {"chemical_potentials_from_elements_at_0_K_eV": {"Te": -0.32}, "in_equilibrium_with": ["the phases into which the crystal would decompose, in its place", "elemental Hg", "solid HgTe from the Materials Project"], "adds_to_formation_energy_eV": 0.32}, "unpaired_electrons": {"+2": 0, "+1": 1, "0": 0, "-2": 0}, "capture_of_a_carrier": {"charge_before": 1, "captures": "electron", "zero_phonon_line_eV": 1.38, "relaxation_energy_eV": 0.24, "mean_phonon_energy_meV": 21, "huang_rhys_factor": 11.5, "classical_barrier_to_nonradiative_capture_eV": 1.34, "emission_peak_if_radiative_eV": 1.14, "emission_width_at_300_K_eV": 0.27}}, "structure": {"cell": {"a": 6.127, "c": 11.804}, "sites": [["Hg", "4a", 0, 0, 0], ["Be", "4b", 0, 0, 0.5], ["Te", "8d", 0.3021, 0.25, 0.125]], "relaxed_in": "r²SCAN+rVV10", "starting_structure": "a calculated one from the Alexandria database"}, "ground_state": {"method": "r²SCAN+rVV10", "program": "our DFT code", "energy_above_hull_meV_per_atom": 13, "magnetic_order": "none"}, "notes_on_the_results": {"notes": ["Aligned by the mean electrostatic potential, HSE06's valence-band top lies 0.24 eV below r²SCAN+rVV10's, and its conduction-band bottom 0.22 eV above r²SCAN+rVV10's, whose gap is 1.44 eV with the supercell's settings. These values leave out spin–orbit coupling, which narrows the ground state's gap by 0.27 eV. Unless it is said below, a deep level stays put while those edges move, so its depth changes by that edge's shift.", "The level (0/−2) takes more than one electron at once (negative U), and there the charge −1 lies 0.17 eV higher.", "At a charge of −2, it has 1 Hg at 2.77 Å and 2 Te at 2.86 to 2.89 Å, and one Hg atom has moved 1.7 Å away from it. At a charge of 0, it has 1 Hg at 2.69 Å and 2 Te at 2.84 to 2.89 Å, and one Hg atom has moved 1.1 Å away from it. At a charge of +1, with one unpaired electron and 38% of the atoms' spin on one Te, it has 2 Hg at 2.78 to 3.37 Å, 3 Te at 2.86 to 3.32 Å and 1 Be at 3.24 Å, and one Hg atom has moved 1.1 Å away from it. At a charge of +2, it has 3 Te at 2.87 to 2.93 Å, 2 Hg at 3.01 to 3.25 Å and 1 Be at 3.06 Å, and one Hg atom has moved 1.1 Å away from it.", "These energies put the crystal 13 meV per atom above its competing phases of other formulas, which is within the functional's error, so it is taken as level with them, which narrows the chemical potentials' range or fixes them.", "At a charge of +1 the defect can capture an electron from the conduction-band bottom, which frees 1.38 eV. The atoms then move, by 5.2 amu^½ Å in mass-weighted distance, and give 0.24 eV to phonons, so the emission peaks at 1.14 eV. Of that relaxation, 0.06 eV is the correction for the cell's size, mostly for the ions' polarisation beyond it. The motion and its forces are only those within the cell. By the forces that set off that motion, the phonons' mean energy is 21 meV, and so the Huang–Rhys factor is 11. That makes the band 0.17 eV wide at half its height in the cold, and 0.27 eV at 300 K. The two states' parabolas cross 1.3 eV up, which is the classical barrier to capture without light. Any error in HSE06's gap passes into these energies. Stiff modes rule the phonons' mean energy, so the Huang–Rhys factor is a lower bound. In our tests in GaN, this method's emission peaks were 0.15 to 0.9 eV too low.", "That near the valence-band top, and at so high a charge, (+2/+1) may not lie in the gap at all, given the error of the correction for the cell's size. That near the conduction-band bottom, and at so high a charge, (0/−2) may not lie in the gap at all, given the error of the correction for the cell's size."]}, "run_times": {"this_property": ["Our DFT code, r²SCAN single point, 2 runs (8 atoms): 9 s (75 k-points) and 15 s (200 k-points) on 4 vCPUs (AMD EPYC).", "Our DFT code, r²SCAN single point with band energies, 3 runs (8 atoms): from 8 s (5×5×5 k-mesh, bands at 4 k-points) to 14 s (75 k-points, bands at 19 k-points) on 4 vCPUs (AMD EPYC), summing to 36 s.", "Our DFT code, HSE06 single point with band energies (8 atoms, 75 k-points, bands at 3 k-points): 49 s on 16 vCPUs (AMD EPYC).", "Our DFT code, r²SCAN DFPT Γ-point phonons, permittivity and Born charges with their ground state (8 atoms, 5×5×5 k-mesh, 7×7×7 k-mesh for the density and further k-points of its own for the field's response): 84 s on 16 vCPUs (AMD EPYC).", "pydefect, finite-size charge corrections, 18 runs: 2 to 3 s each on 4 vCPUs, summing to 38 s.", "Its runs, timed or not, include those on the perfect crystal, and any on an element, but not those behind its hull of competing phases."]}}